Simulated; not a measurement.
{"formula": "RbCuVTe3", "space_group": "P2_1/m", "property": "relaxed structure and formation energy", "method": {"name": "r²SCAN+rVV10", "program": "dft"}, "notes": ["A learned potential took the relaxation's first steps, and DFT finished it. No distortion of lower symmetry was looked for, except any that an order of spins or orbitals brings, so the crystal may be unstable against one.", "The values with spin–orbit coupling rest on a further run, with no atom moved and the spins started along c. All the others leave it out.", "The hull is built from a list of measured and predicted phases of these elements, in the same method. Most of those were relaxed by a learned potential and then loosely by DFT, which in a few left the potential's cell as it was.", "In our tests the cohesive energies of 22 transition metals missed by 0.4 eV per atom on average, and a compound carries its elements' errors in proportion.", "A label such as Te1 counts that element's sites, in the structure's order.", "The formation energy is relative to bcc Rb, fcc Cu, bcc V and trigonal Te.", "Our list of phases has no other structure of this formula, so none was compared.", "Its gap is called direct or indirect in the zone of the magnetic cell, which is 4 times as large as the crystal's primitive cell and folds its bands.", "r²SCAN+rVV10 can choose the wrong magnetic order, or give one to a crystal that really has none."], "caution": "Some of these results are doubtful; see the notes after them.", "values": {"formation_energy_eV_per_atom": -0.616, "energy_above_hull_meV_per_atom": 16, "cohesive_energy_eV_per_atom": 3.52, "band_gap_eV": 0.22, "gap_is_direct": false, "least_direct_gap_eV": 0.25, "density_g_per_cm3": 5.56, "volume_Å3_per_atom": 29.01, "magnetic_order": "antiferromagnetic", "kind_of_order_is_decided_in_this_method": true, "net_moment_μB_per_formula_unit": 0.0, "formation_energy_with_spin_orbit_eV_per_atom": -0.613, "band_gap_with_spin_orbit_eV": 0.19, "dimensions_of_bonding": 3, "is_polar": false, "nearest_neighbours_Å": {"Cu–Te": 2.54, "V–Te": 2.69, "Rb–Te": 3.59}, "neighbours": {"Rb": "7 Te at 3.59 to 3.79 Å [1 more Te at 4.50 Å]", "Cu": "4 Te (1 at 2.54, 2 at 2.60 and 1 at 2.63 Å), 2 Cu at 2.76 Å and 2 V at 3.14 Å [CuTe₄ tetrahedron, angles 100 to 116°]", "V": "6 Te at 2.69 to 2.81 Å and 2 Cu at 3.14 Å [VTe₆ octahedron, angles 82 to 103°]", "Te1": "3 V (1 at 2.78 and 2 at 2.81 Å) and 2 Rb at 3.59 Å", "Te2": "3 Cu (2 at 2.60 and 1 at 2.63 Å), 1 V at 2.69 Å and 2 Rb at 3.68 Å", "Te3": "1 Cu at 2.54 Å, 2 V at 2.74 Å and 3 Rb (2 at 3.63 and 1 at 3.79 Å)"}, "shortest_distances_of_other_pairs_Å": {"Rb–Rb": 3.97, "V–V": 3.97}, "lowest_mixture_of_other_formulas": [{"formula": "Rb2Cu2VTe4", "space_group": "C222", "share_of_atoms": 0.75, "formation_energy_eV_per_atom": -0.661, "structure_is_by_analogy": true}, {"formula": "VTe2", "space_group": "Pa-3", "share_of_atoms": 0.25, "formation_energy_eV_per_atom": -0.547, "structure_is_by_analogy": true}], "energy_above_that_mixture_meV_per_atom": 16}, "structure": {"cell": {"a": 9.45, "b": 3.973, "c": 10.46, "beta": 117.58}, "sites": [["Rb", "2e", 0.018, 0.25, 0.2585], ["Cu", "2e", 0.5183, 0.25, 0.5982], ["V", "2e", 0.4691, 0.25, 0.1642], ["Te", "2e", 0.3375, 0.25, 0.8647], ["Te", "2e", 0.6766, 0.25, 0.4477], ["Te", "2e", 0.7403, 0.25, 0.8563]], "relaxed_in": "r²SCAN+rVV10", "before_relaxation": {"source": "a calculated one from the Alexandria database", "space_group": "P2_1/m", "cell": {"a": 9.399, "b": 4.017, "c": 10.589, "beta": 115.98}, "sites": [["Rb", "2e", 0.0161, 0.25, 0.2629], ["Cu", "2e", 0.5175, 0.25, 0.5977], ["V", "2e", 0.4737, 0.25, 0.1699], ["Te", "2e", 0.3453, 0.25, 0.8738], ["Te", "2e", 0.6797, 0.25, 0.4441], ["Te", "2e", 0.7343, 0.25, 0.8533]]}}, "notes_on_the_results": {"notes": ["Through its 4 Te, Cu shares edges with 2 Cu and 2 V, and corners with 2 Cu (Cu–Te–Cu 100°) and 1 V. Through its 6 Te, V shares edges with 2 Cu and 4 V, and a corner with 1 Cu. That count leaves out Rb.", "A non-collinear magnetic order, of which none was calculated, is likely to be lower.", "In its magnetic order, a distortion strains the crystal by up to 0.3% and shifts atoms by up to 0.05 Å, which is averaged out in the structure that is given. Before that averaging, half of V has 6 Te at 2.71 to 2.80 Å and half has 6 Te at 2.68 to 2.82 Å.", "Spin–orbit coupling changes the gap by at most a third, and on average narrows the direct gaps by under a third of the least one, so the bands are taken not to be inverted by it. Its band edges weren't searched for again with spin–orbit coupling, so its gap with that may be too wide.", "Calculated moments can open a gap as narrow as this crystal's in one that is really a metal, as r²SCAN's do in TaSe₂, though a real gap may also be wider."], "on_the_method": {"known_error": "On compounds with a large volume per atom in our tests, it missed measured formation enthalpies by 0.06 eV per atom and volumes by 1.7% on average. Its competing phases and elements may have used any of our builds. Put on one zero, their energies agreed within 0.13 meV per atom in nine of ten, but about one magnetic run in fifty ended in another state."}}, "run_times": {"relaxation_and_ground_state": ["The learned potential PET-OMat, first guess at the structure, which DFT may not use (12 atoms): 13 s on 4 vCPUs (AMD EPYC).", "r²SCAN+rVV10 single point (12 atoms, 32 k-points, spin-polarised): 30 s on 4 vCPUs (Intel Xeon).", "r²SCAN+rVV10 single point, 20 runs: from 10 s (12 atoms, 140 k-points, light settings) to 5.3 min (48 atoms, 96 k-points, spin-polarised) on 16 vCPUs (Intel Xeon), summing to 25 min.", "r²SCAN+rVV10 relaxation, 3 runs (spin-polarised): from 59 s (12 atoms, 120 k-points, 6 steps) to 2.6 min (48 atoms, 18 k-points, 5 steps) on 16 vCPUs (Intel Xeon), summing to 4.8 min.", "r²SCAN+rVV10 single point with band energies, 3 runs (48 atoms, spin-polarised): from 74 s (12 k-points, bands at 12 k-points) to 6.8 min (96 k-points, bands at 76 k-points) on 16 vCPUs (Intel Xeon), summing to 15 min.", "r²SCAN+rVV10+SOC single point with band energies (48 atoms, 12 k-points, bands at 12 k-points): 7.8 min on 16 vCPUs (Intel Xeon).", "Together these used 14 vCPU-hours."]}}